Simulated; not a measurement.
{"formula": "Sr3Hf2VO9", "space_group": "C2/m", "property": "electric field gradients and quadrupole couplings", "method": {"name": "r²SCAN+U (U = 1 eV on V)", "program": "dft", "known_error": "In our tests on 74 crystals, none a known magnet or with a U, 83 quadrupole couplings lay typically 10% from the measured ones, but small ones can be far off, and in four salts with nearly degenerate d orbitals Fe's Mössbauer splittings were mostly 1.6 to 3 times too large."}, "notes": ["The gradients are for atoms at rest. Vzz is the tensor's principal value of largest size. A coupling is the size of eQVzz/h, for the isotope's tabulated quadrupole moment Q (Stone, IAEA, INDC(NDS)-0833, 2021). A site's number counts its element's sites in the structure's order.", "Spin–orbit coupling is left out, which can move the gradients at and beside Hf. In our tests it moved some heavy elements' by next to nothing, and Bi's in Bi₂Se₃ by over half.", "The gradients are those of the magnetic state, whose order, uneven filling of the orbitals or slight distortion can give a site a gradient or an asymmetry that the structure's symmetry forbids. Where it makes a site's atoms differ, the largest is given. An NQR line leaves out the hyperfine field of that order, which would split it.", "The remaining notes are on the crystal's structure and ground state.", "r²SCAN+U can choose the wrong magnetic order, or give one to a crystal that really has none.", "A U can give moments to a compound with one d electron that really has none, as it does the metal SrVO₃, and VO₂, whose ions really pair.", "With a U, an order of the d orbitals can distort a crystal far more than it really does."], "caution": "Some of these results are doubtful; see the notes after them.", "structure": {"cell": {"a": 9.811, "b": 5.729, "c": 6.98, "beta": 91.06}, "sites": [["Sr", "2a", 0, 0, 0], ["Sr", "4i", 0.3338, 0, 0.3355], ["Hf", "4i", 0.3313, 0, 0.8251], ["V", "2c", 0, 0, 0.5], ["O", "2b", 0, 0.5, 0], ["O", "4e", 0.25, 0.25, 0], ["O", "4i", 0.143, 0, 0.6767], ["O", "8j", 0.0948, 0.2451, 0.3509]], "relaxed_in": "r²SCAN+U (U = 1 eV on V)", "starting_structure": "a calculated one from the Alexandria database"}, "values": {"sites": {"Sr1": {"Vzz_1e21_V_per_m2": -4.09, "asymmetry": 0.03, "isotope": "87Sr", "quadrupole_coupling_size_MHz": 30.1, "highest_NQR_line_MHz": 5.02}, "Sr2": {"Vzz_1e21_V_per_m2": 1.93, "asymmetry": 0.93, "isotope": "87Sr", "quadrupole_coupling_size_MHz": 14.2, "highest_NQR_line_MHz": 2.2}, "Hf": {"Vzz_1e21_V_per_m2": 8.09, "asymmetry": 0.22, "isotope": "177Hf", "quadrupole_coupling_size_MHz": 660, "highest_NQR_line_MHz": 141}, "V": {"Vzz_1e21_V_per_m2": 3.53, "asymmetry": 0.0, "Vzz_axis": "towards a neighbouring O", "isotope": "51V", "quadrupole_coupling_size_MHz": 4.44, "highest_NQR_line_MHz": 0.951}, "O1": {"Vzz_1e21_V_per_m2": -1.1, "asymmetry": 0.1, "isotope": "17O", "quadrupole_coupling_size_MHz": 0.683, "highest_NQR_line_MHz": 0.204}, "O2": {"Vzz_1e21_V_per_m2": -0.99, "asymmetry": 0.25, "isotope": "17O", "quadrupole_coupling_size_MHz": 0.611, "highest_NQR_line_MHz": 0.181}, "O3": {"Vzz_1e21_V_per_m2": 0.73, "asymmetry": 0.54, "isotope": "17O", "quadrupole_coupling_size_MHz": 0.454, "highest_NQR_line_MHz": 0.13}, "O4": {"Vzz_1e21_V_per_m2": 1.87, "asymmetry": 0.92, "isotope": "17O", "quadrupole_coupling_size_MHz": 1.16, "highest_NQR_line_MHz": 0.311}}}, "ground_state": {"method": "r²SCAN+U", "program": "dft", "energy_above_hull_meV_per_atom": 34, "magnetic_order": "antiferromagnetic"}, "notes_on_the_results": {"notes": ["By Löwdin's projections, V's d orbitals hold 3.12 electrons, and dxy + dx²−y² − (dxz + dyz)/2 − dz² is +0.60, with z along the axis of Vzz. These counts move charge from anions to cations, so they compare only between sites with like neighbours, and to about 0.03 electron. A positive imbalance makes Vzz more positive, but uneven p orbitals, which aren't counted, often outweigh it.", "Where the asymmetry is near 1, Vzz's sign and axis say little.", "The remaining notes are on the crystal's structure and ground state.", "The crystal's relaxation began in space group P-3m1 with 15 atoms in the primitive cell, and didn't keep that symmetry.", "The electrons with a U may settle in several states, and this is the lowest that a search found in this cell."]}, "run_times": {"this_property": ["r²SCAN+U single point with electric field gradients (30 atoms, 112 k-points, spin-polarised): 60 s on 16 vCPUs (AMD EPYC).", "r²SCAN+U single point (30 atoms, 112 k-points, spin-polarised): 77 s on 16 vCPUs (AMD EPYC).", "Together these used 37 vCPU-minutes."]}}